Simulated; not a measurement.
{"material": "amorphous Si₆₀P₃₀Al₁₀ oxide", "nominal_atomic_percent": {"Al": 3.23, "O": 67.74, "P": 9.68, "Si": 19.35}, "how_its_cells_were_made": "The learned potential PET-MAD-S 1.6 cooled 6 melts of about 99 atoms (starting temperature 4100 to 4500 K) at 89 to 99 K/ps, with its pressure corrected to DFT's, to 45% of their starting temperature, and then to 300 K in a few ps. VASP, in r²SCAN+rVV10 without spin, then relaxed each glass's atoms and volume at 0 K. Springs kept the hot anions from pairing. So fast a quench leaves more disorder than a real glass has, and the composition may really crystallise or unmix.", "cell": "Number 4 of 6. One cell's values scatter about the glass's.", "atoms_in_the_cell": {"Al": 2, "O": 66, "P": 10, "Si": 19}, "structure": {"method": "A learned potential's quench, last relaxed in r²SCAN+rVV10 by our DFT code.", "cubic_cell_side_angstrom": 11.123, "positions_angstrom": {"Al": [[0.2, 4.37, 5.05], [3.59, 2.63, 2.67]], "O": [[7.39, 3.29, 6.73], [4.58, 3.42, 1.47], [4.24, 1.01, 2.96], [9.08, 3.84, 10.74], [2.61, 1.93, 5.77], [10.45, 7.8, 8.35], [4.15, 3.65, 6.68], [4.24, 3.98, 10.2], [3.78, 3.5, 4.21], [1.49, 1.01, 9.64], [7.0, 9.69, 6.86], [6.25, 10.82, 2.2], [6.14, 5.57, 2.81], [2.6, 3.15, 8.57], [0.16, 4.28, 0.66], [7.6, 5.99, 0.14], [10.48, 5.52, 9.7], [6.98, 8.41, 11.09], [0.14, 4.68, 3.28], [6.28, 1.1, 7.26], [3.43, 7.89, 7.3], [0.25, 2.56, 4.82], [0.76, 0.03, 5.6], [2.07, 5.52, 1.72], [5.31, 10.39, 4.53], [7.94, 2.08, 8.89], [9.9, 4.29, 6.15], [4.07, 6.75, 2.94], [8.47, 0.01, 5.14], [8.47, 8.5, 4.95], [8.61, 0.76, 2.62], [10.88, 10.19, 9.13], [3.96, 5.49, 8.27], [8.74, 2.53, 4.6], [1.93, 4.39, 5.69], [2.52, 8.06, 1.32], [2.01, 10.0, 8.01], [9.57, 9.71, 7.04], [1.58, 10.13, 3.39], [8.67, 9.16, 9.34], [1.94, 2.91, 2.17], [5.32, 6.79, 0.8], [6.4, 10.41, 9.29], [7.75, 4.85, 4.71], [0.69, 7.54, 10.6], [4.52, 10.33, 7.54], [2.87, 9.83, 5.57], [6.0, 6.77, 9.43], [5.67, 3.2, 8.45], [0.03, 6.34, 5.33], [0.07, 3.16, 9.56], [8.03, 10.72, 0.27], [6.53, 3.55, 11.12], [0.69, 8.74, 5.39], [10.55, 7.99, 3.43], [1.52, 6.37, 8.35], [0.55, 1.87, 7.39], [8.17, 4.25, 2.03], [6.48, 1.43, 3.97], [3.22, 7.58, 9.9], [4.93, 1.59, 10.83], [8.57, 9.3, 2.38], [1.76, 7.24, 3.74], [6.21, 8.11, 2.84], [8.51, 6.66, 2.96], [1.94, 9.81, 10.64]], "P": [[9.9, 9.24, 8.45], [3.12, 3.43, 5.58], [6.89, 2.42, 7.93], [1.52, 10.04, 4.83], [5.0, 3.02, 0.04], [5.5, 6.92, 2.41], [0.43, 7.48, 4.48], [5.47, 0.28, 3.48], [6.44, 6.96, 10.79], [10.54, 4.18, 10.48]], "Si": [[2.14, 8.24, 10.91], [7.78, 4.37, 0.47], [1.37, 10.57, 9.36], [3.26, 9.48, 7.11], [0.28, 6.79, 9.24], [7.71, 5.3, 3.19], [7.84, 10.66, 1.88], [0.98, 1.65, 5.84], [4.12, 3.88, 8.46], [2.56, 6.87, 2.38], [8.09, 1.2, 4.09], [7.45, 9.75, 10.27], [8.89, 8.14, 3.42], [8.29, 9.76, 5.92], [3.12, 6.8, 8.46], [1.26, 2.34, 8.75], [1.09, 4.25, 2.09], [6.06, 10.69, 7.72], [8.52, 3.75, 5.63]]}}, "density": {"method": "The volume that VASP's r²SCAN+rVV10 gave after the learned potential's quench.", "known_error": "It was 4% from the measured density (root mean square) in 45 oxide glasses and dense films.", "g_per_cm3": 2.36}, "thermal_conductivity": {"method": "Calculated by the harmonic theory of Allen and Feldman, in r²SCAN+rVV10 without spin, by our plane-wave PAW DFT code. That relaxed the cell's atoms again at its volume, to 0.003 eV/Å, and found its force constants by perturbation theory, at 500 eV and Γ. They were interpolated to 4×4×4 wavevectors, with the long-ranged forces of the Born charges. A mode's diffusivity sums its couplings to the others by the heat flux, and we gave that sum's delta function a Gaussian's standard deviation of 1.6 meV, which is four spacings of the lower half of the modes. The modes have Bose–Einstein statistics, and the structure is frozen at every temperature. Anharmonicity, the long free paths of sound waves, any electrons' heat and a film's interfaces are left out.", "known_error": "It usually reads low, and it failed its check on films. For about 55 bulk oxide glasses at room temperature, it gave a median 0.8 of the measured value, and 0.65 to 1.1 for eight in ten. About a quarter of those were measured as diffusivities, which we multiplied by our own heat capacities. For 19 oxide and nitride films the median was 0.8 too, but that range was 0.5 to 1.6, and it predicted the changes between one laboratory's films no better than assuming none. In–Zn and In–Ga–Zn oxides read 0.45 to 0.75, and no oxide of Hf or Zr could be checked. Other temperatures are nearly unchecked, and the cold values can be much lower still, as Si₃N₄'s was at 100 K.", "at_300_k_w_per_m_k": 0.861, "along_x_y_and_z_at_300_k_w_per_m_k": [0.916, 0.87, 0.797], "by_temperature_w_per_m_k": {"100 K": 0.447, "150 K": 0.607, "200 K": 0.719, "250 K": 0.8, "300 K": 0.861, "400 K": 0.946, "500 K": 1.0, "600 K": 1.04}}, "dielectric_response": {"method": "Perturbation theory in r²SCAN+rVV10 by our DFT code, on a shifted 2×2×2 mesh, with the ions' part from the harmonic modes at Γ. One soft mode can dominate that part in a cell.", "known_error": "These weren't themselves checked against measurements. In 356 oxide cells both constants were a median 2% above those of a method in VASP, whose static constant erred by about 25% against measured oxides. That one was 1.6 to 1.8 times too high for five of nine films with much La or Zr, and only 0.4 to 0.6 of the four highest measured constants, those of Nb₂O₅, SrTa₂O₆, LaLuO₃ and a bismuth borate.", "electronic_dielectric_constant": 2.22, "static_dielectric_constant": 4.31, "mean_born_charges_e": {"Al": 2.84, "O": -1.57, "P": 3.47, "Si": 3.31}}, "run_times": ["r²SCAN+rVV10 relaxation, perturbation theory with a field and Allen–Feldman sums in our DFT code (97 atoms): 435 s on 16 vCPUs (AMD EPYC)."]}